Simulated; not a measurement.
{"formula": "CuZnO(AsO4)", "space_group": "Pnnm", "property": "effective masses", "method": {"name": "r²SCAN without spin–orbit coupling or phonons, as the bare bands' conductivity masses, averaged over each edge's carriers at 300 K", "program": "The DFT code and BoltzTraP2 26.3.1"}, "notes": ["A carrier's mass is the harmonic mean over directions.", "The distance to the next band is the least at one k-point, among the states within 0.1 eV of the edge.", "Coordinates of k are in the reciprocal axes of the conventional cell.", "The remaining notes are on the crystal's structure and ground state.", "The gap of an oxide of Zn, Cd, In or tetravalent Sn in r²SCAN is often half the real one."], "caution": "Some of these results are doubtful; see the notes after them.", "values": {"electron_mass_mₑ": 7.4, "electron_masses_by_direction_mₑ": {"along a": 5.0, "along c": 5.9, "along b": 31}, "electron_density_of_states_mass_mₑ": 10, "effective_density_of_conduction_states_at_300_K_per_cm3": 8.1e+20, "conduction_bottom_at": "Γ", "distance_to_the_next_conduction_band_eV": 0.0, "hole_mass_mₑ": 1.8, "hole_masses_by_direction_mₑ": {"along a": 0.83, "along b": 4.1, "along c": 5.7}, "hole_density_of_states_mass_mₑ": 2.6, "effective_density_of_valence_states_at_300_K_per_cm3": 1.1e+20, "valence_top_at": "Γ", "distance_to_the_next_valence_band_eV": 0.06}, "structure": {"cell": {"a": 8.566, "b": 8.685, "c": 5.723}, "sites": [["Cu", "4e", 0, 0, 0.2451], ["Zn", "4g", 0.3514, 0.1109, 0], ["As", "4g", 0.272, 0.7466, 0], ["O", "4g", 0.1155, 0.0671, 0], ["O", "4g", 0.3755, 0.5723, 0], ["O", "4g", 0.4049, 0.8898, 0], ["O", "8h", 0.1617, 0.7518, 0.239]], "relaxed_in": "r²SCAN", "starting_structure": "a calculated one from the Alexandria database"}, "ground_state": {"method": "r²SCAN", "program": "dft", "energy_above_hull_meV_per_atom": 51, "magnetic_order": "none"}, "notes_on_the_results": {"notes": ["HSE06 puts the conduction bottom at zone-boundary point k = (0, 0, 0.5), so the electrons' masses may differ from these.", "The gap of these bands, 0.76 eV, is well under HSE06's with spin–orbit coupling, 2.12, but HSE06 can overstate the gaps of such compounds, so either may be the nearer."], "on_the_method": {"known_error": "We have no test on bands as narrow as its electrons', whose masses depend strongly on the functional, and whose real carriers often hop as small polarons."}}, "run_times": {"this_property": ["r²SCAN single point with band energies, 5 runs (32 atoms, 54 k-points): from 16 s (bands at 35 k-points) to 59 s (bands at 320 k-points) on 16 vCPUs (AMD EPYC), summing to 3.5 min.", "BoltzTraP2, band interpolation and Boltzmann transport (32 atoms, 12 bands, 446 irreducible k-points): 5 s on 4 vCPUs (AMD EPYC).", "Together these used 57 vCPU-minutes."]}}